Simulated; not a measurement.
{"film": "amorphous InGaZnO₄ of low density (5.24 g/cm³)", "defect": "one added H", "method": "Plane-wave PAW DFT in VASP 6.6.1, with the potentials In_d, Ga_d_GW, Zn, O and H, at 450 eV, in a periodic amorphous cell of about 72 metal atoms, made self-consistent at the one k-point (¼, ¼, ¼). Each run begins with a rough one in PBEsol, which in a charged cell gives a BRMIX warning, as it starts from neutral atoms. Every run is a single point at a structure that r²SCAN relaxed in our DFT code, in a cell that a learned potential had quenched. A defect's structure is a minimum from a search about one site. It needn't be the lowest there, nor its charge the stable one. The cell has one defect for about 100 O, and a uniform background cancels any charge. Its O are matched to the perfect film's by the least movement, which also names any vacant site, and a distance from the defect is from the nearest of that site and its H. r²SCAN and LAK are meta-GGAs, and HSE06 is a screened hybrid. A shift is a core electron's binding energy, as XPS sees it, less its element's mean in the perfect cell. An initial-state shift has no hole, and is that of the depth of r²SCAN's 1s level, for the metals too. A shift with the hole comes from the cost in total energy of taking an electron from one atom's O 1s, In 3d, Ga 2p or Zn 2p shell and out of the cell, while the valence electrons relax, without spin, and the atoms and the other core electrons are held. That cost less the 1s level's depth is set against its mean over eight O, or two atoms of that metal, drawn at random from the perfect cell, and the difference is added to the initial-state shift. A defect's cell is aligned with the perfect one on the levels of the half of the atoms that lie furthest from the defect. The atoms described are any hydroxyl's O, the nearest metal to any H on metal and, where electrons are trapped, the nearby metal or pair of metals whose spheres gain most s electrons in r²SCAN. Beside an H, those must also match the metals that hold the electrons in our DFT code. If that leaves no O or no metal, the most changed one is added, which is that within 4 Å whose 1s level the defect moves most, up or down. In, Ga and Zn count as bonded to O within 2.65, 2.35 and 2.5 Å, and to H within 2.45, 2.2 and 2.25, and H to O within 1.3.", "film's_making": "The film is modelled by 8 cubic, periodic and stoichiometric cells of 168 atoms, with no surface and no hydrogen of their own. A learned potential cooled each from a melt, at 10 K/ps from 1,900 to 700 K, in a swollen box that it then released, which left it less dense, with wider voids. r²SCAN relaxed the cells to zero pressure, though a cube keeps a shear stress of about 1 GPa, and aged them: it put a vacancy (neutral, and +2) or a proton at each O, or a hydride beside each metal atom, relaxed, undid that and relaxed again, and kept any form that was over 0.04 eV lower with no O–O or metal–metal bond. A wider search can still find lower ones. A sputtered or ALD film isn't made so, and its structure may differ.", "known_errors": "An initial-state shift can have the wrong sign beside a defect: in our first 450 or so defects, r²SCAN's hole added 0.4 to 1.0 eV at a hydroxyl, and took 0.3 to 1.0 eV from a metal with trapped electrons, 0.2 ± 0.1 from a hydride's metal and 0.1 ± 0.2 from an O beside a vacancy. Beside a charged defect that was alone, with no free carriers, the shifts would be roughly 0.2 eV higher for each positive charge and lower for each negative one, which can be 100% of them, and that isn't added. The few drawn atoms leave the zero of the shifts with a hole unsure by about 0.04 eV, or 8% of a shift of 0.5 eV. In five defects' cells, a cutoff of 600 eV or four k-points moved r²SCAN's shifts by at most 0.01 eV, or 2% of their mean size. Between gases, such shifts were within about 5% of those of PySCF with all electrons, though each metal had only two or three gases. No larger cell was tried, and no second code has repeated a film.", "lab_check": "Against hydroxyls' measured O 1s shifts in eight crystalline hydroxides and oxyhydroxides, r²SCAN's were 14% (0.16 eV) off on average, mostly too small, which passes our bar of 25%. LAK's and HSE06's were 12% off. In amorphous InGaZnO₄, ZnGa₂O₄ and ZnAl₂O₄, seven separations of O 1s from a metal's line, less the same in that metal's own oxide, were 92% (0.23 eV) off in r²SCAN, which misses that bar, though the sources themselves scatter by 0.1 to 0.3 eV. The shifts of metal–metal bonds in GaSe and InSe had the right sign and were 33% too small, but are too few for a test. No shift at a vacancy or a hydride was checked.", "series": "XPS shifts: added H atoms in amorphous InGaZnO₄ of low density (5.24 g/cm³)", "cell": {"name": "cell 4, site 157", "atoms_with_no_defect": "In24 Ga24 Zn24 O96", "side_Å": 13.5, "film's_density_g/cm³": 5.24}, "charge": "−1", "hydrogen_is": "H on metal", "atoms_within_4_Å_of_the_defect_or_described_below,_by_their_numbers_in_this_cell,_xyz_in_Å": "H 168: 0.00 0.00 0.00; Zn 55: -0.52 1.43 0.49; Zn 69: -1.86 -1.68 -0.74; Ga 36: -0.74 0.71 -2.50; O 150: -0.91 -1.13 -2.29; O 118: -1.41 -2.05 1.13; O 157: -1.56 1.92 -1.41; O 88: 0.75 2.61 1.23; O 74: 1.06 1.07 -2.59; O 160: -2.35 1.29 1.33; Zn 61: 0.69 -2.21 -2.01; In 18: 2.71 0.54 -1.38; O 89: 3.02 0.70 0.61; O 140: 2.34 -1.49 -1.55; In 10: 0.34 -2.96 1.39; Zn 58: -3.25 1.22 -0.54; In 23: -2.91 -0.76 1.84; O 145: -3.50 -0.66 -0.23; In 21: 2.34 1.85 2.25; O 104: 0.67 -3.68 -0.57; O 111: 2.38 -2.61 1.55", "about_this_form": ["This form came from a search for H on metal, which usually isn't the lowest at this charge: in r²SCAN a hydroxyl beside a metal–metal bond is often lower."], "atoms": [{"line": "O 1s of atom 157", "is": "the most changed O within 4 Å", "neighbours_(and_how_many_O_each_metal_has)": "Ga at 1.83 Å (4 O), Zn at 2.03 Å (4 O), Zn at 2.03 Å (4 O), Zn at 2.22 Å (3 O)", "from_the_defect_Å": 2.85, "in_the_perfect_film": "Ga at 1.83 Å (4 O), Zn at 2.06 Å (4 O), Zn at 2.07 Å (4 O), Zn at 2.15 Å (4 O)", "moved_from_there_Å": 0.06, "initial-state_shift_in_r²SCAN_eV": 0.27, "of_which_the_change_from_the_perfect_film_eV": -0.32, "shift_with_the_hole_eV": {"r²SCAN": 0.21, "LAK": 0.18, "HSE06": 0.19}}, {"line": "Zn 2p of atom 55", "is": "the nearest metal to an H on metal", "neighbours": "O at 1.88, 2.02 and 2.22 Å; H at 1.60 Å; nearest metal Zn at 2.92 Å", "from_the_defect_Å": 1.6, "in_the_perfect_film": "O at 1.85, 1.91, 2.09 and 2.15 Å; nearest metal Zn at 2.84 Å", "moved_from_there_Å": 0.95, "initial-state_shift_in_r²SCAN_eV": 0.03, "of_which_the_change_from_the_perfect_film_eV": -0.12, "shift_with_the_hole_eV": {"r²SCAN": -0.34, "LAK": -0.34, "HSE06": -0.4}}], "other_atoms_within_4_Å": {"columns": "the atom (and its neighbours), its distance from the defect in Å, its initial-state shift in r²SCAN, and the change in that from the perfect film, in eV", "rows": ["Zn 69 (4 O) 2.61 -0.11 -0.03", "Ga 36 (4 O) 2.70 0.15 -0.12", "O 150 (Ga2Zn2) 2.71 0.39 -0.09", "O 118 (In2Zn) 2.73 -0.05 -0.24", "O 88 (InZn2) 2.98 -0.96 -0.21", "O 74 (In2Ga) 3.00 0.04 -0.08", "O 160 (In2Zn2) 3.00 -0.12 -0.30", "Zn 61 (4 O) 3.06 -0.32 -0.02", "In 18 (5 O) 3.09 -0.28 -0.05", "O 89 (In3) 3.16 -0.54 -0.05", "O 140 (In2Zn) 3.18 -0.77 -0.05", "In 10 (4 O) 3.29 0.41 -0.04", "Zn 58 (4 O) 3.51 -0.27 -0.19", "In 23 (5 O) 3.52 -0.18 -0.14", "O 145 (InGaZn2) 3.57 -0.47 -0.14", "In 21 (5 O) 3.74 -0.57 -0.05", "O 104 (In2Zn2) 3.78 0.34 -0.03", "O 111 (In3Zn) 3.86 0.29 0.02"]}, "initial-state_shifts_in_r²SCAN_of_the_cell's_96_O": {"mean_change_from_the_perfect_film_of_the_11_within_4_Å_eV": -0.14, "greatest_eV": {"here": 0.76, "at_the_same_sites_in_the_perfect_film": 0.77}, "number_over_+0.8_eV": {"here": 0, "at_the_same_sites_in_the_perfect_film": 0}}, "rough_addition_to_the_shifts_beside_the_defect_if_it_were_alone,_with_no_background_or_free_carriers,_as_a_point_charge_in_the_film's_calculated_static_permittivity_eV": -0.25, "mean_seconds_for_one_hole_on_16_vCPUs,_with_the_last_two_starting_from_r²SCAN's_orbitals": {"the start in PBEsol": 347, "r²SCAN": 598, "LAK": 664, "HSE06": 3301}, "run_times": ["r²SCAN ground state, with core levels and field gradients, in VASP, 2 runs (168 to 169 atoms): 655 to 876 s each on 16 vCPUs (AMD EPYC).", "single points with a core hole in r²SCAN, then LAK, then HSE06, in VASP, 2 runs (169 atoms): 4,440 to 5,381 s each on 16 vCPUs (AMD EPYC, Intel Xeon).", "LAK ground state, with core levels and field gradients, in VASP (169 atoms): 797 s on 16 vCPUs (Intel Xeon).", "HSE06 ground state, with core levels and field gradients, in VASP (169 atoms): 3,227 s on 16 vCPUs (Intel Xeon)."]}